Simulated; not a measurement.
{"formula": "SrRh2Cu3", "space_group": "Cmcm", "property": "Bader charges", "method": {"name": "r²SCAN, with Bader's analysis of the density", "program": "our DFT code", "known_error": "In our tests on over 100 crystals, our DFT code's and VASP's mean charges of an element differed by 0.01 e in the median, and by about 0.3 e at most, in perchlorates, where our DFT code's match a calculation with all the electrons."}, "notes": ["Sites are numbered by element in the order of the structure's list, and are given only where an element's atoms differ by 0.05 e or more.", "A Bader charge is not an oxidation state: in a salt it's usually smaller, and in an alloy it also counts how the atoms share the space.", "Our own script averages the atoms' charges, and gives any maximum of the density on a bond between two like atoms of a non-metal or metalloid to those atoms.", "Electrons between the atoms, as in an electride, count as an atom's unless the density has a maximum there."], "caution": "The crystal's structure or ground state is in some doubt; see the notes after the results.", "values": {"mean_charges_e": {"Sr": 1.41, "Rh": -0.58, "Cu": -0.08}, "charges_of_unlike_sites_e": {"Cu1": -0.03, "Cu2": -0.11}, "mean_basin_volumes_Å3": {"Sr": 19.2, "Rh": 20.0, "Cu": 15.2}}, "structure": {"cell": {"a": 9.832, "b": 8.352, "c": 5.098}, "sites": [["Sr", "4c", 0, 0.1858, 0.25], ["Rh", "8e", 0.2836, 0, 0], ["Cu", "4c", 0, 0.5673, 0.25], ["Cu", "8g", 0.1986, 0.762, 0.25]], "relaxed_in": "r²SCAN", "starting_structure": "a calculated one from the Alexandria database"}, "ground_state": {"method": "r²SCAN", "program": "our DFT code", "energy_above_hull_meV_per_atom": 72, "magnetic_order": "antiferromagnetic"}, "notes_on_the_results": {"notes": ["The remaining notes are on the crystal's structure and ground state.", "The crystal lies 72 meV per atom above another structure of this formula, one from our own calculations in space group P6/mmm.", "DFT often gives a metal weak moments that the real one lacks, so this one's may not be real.", "The ground state leaves out spin–orbit coupling, which is strong on Rh, and can change or remove the moments, and with them the order and any gap."]}, "run_times": {"this_property": ["Our DFT code, r²SCAN single point with Bader charges (12 atoms, 448 k-points, spin-polarised): 2.0 min on 16 vCPUs (Intel Xeon)."]}}